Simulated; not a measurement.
{"formula": "Ag2NiMn2S6", "space_group": "C2/m", "property": "Bader charges", "method": {"name": "r²SCAN, with Bader's analysis of the density", "program": "our DFT code", "known_error": "In our tests on over 100 crystals, our DFT code's and VASP's mean charges of an element differed by 0.01 e in the median, and by about 0.3 e at most, in perchlorates, where our DFT code's match a calculation with all the electrons."}, "notes": ["A Bader charge is not an oxidation state: in a salt it's usually smaller, and in an alloy it also counts how the atoms share the space.", "Our own script averages the atoms' charges, and gives any maximum of the density on a bond between two like atoms of a non-metal or metalloid to those atoms.", "The remaining notes are on the crystal's structure and ground state.", "r²SCAN's large moments can open a gap in a chalcogenide or pnictide of Fe, Co or Ni that is really a metal, as FeSe is, though a real gap may also be over twice as wide.", "r²SCAN can choose the wrong magnetic order, or give one to a crystal that really has none."], "structure": {"cell": {"a": 5.944, "b": 10.318, "c": 7.757, "beta": 113.48}, "sites": [["Ag", "4g", 0, 0.183, 0], ["Ni", "2c", 0, 0, 0.5], ["Mn", "4h", 0, 0.3411, 0.5], ["S", "4i", 0.4374, 0, 0.6836], ["S", "8j", 0.0755, 0.1695, 0.3232]], "relaxed_in": "r²SCAN", "starting_structure": "a calculated one from the Alexandria database"}, "values": {"mean_charges_e": {"Ag": 0.4, "Ni": 0.86, "Mn": 1.35, "S": -0.73}, "mean_basin_volumes_Å3": {"Ag": 26.0, "Ni": 10.1, "Mn": 9.0, "S": 23.0}}, "ground_state": {"method": "r²SCAN", "program": "our DFT code", "energy_above_hull_meV_per_atom": 39, "magnetic_order": "antiferromagnetic"}, "repeats": [{"of": "Bader's analysis", "report": ["The program critic2 divided VASP's r²SCAN density of our DFT code's structure among the atoms by Bader's method.", "Bader charges, in e, as each element's mean: Ag +0.40, Ni +0.86, Mn +1.35 and S −0.73."]}], "run_times": {"this_property": ["Our DFT code, r²SCAN single point with Bader charges (22 atoms, 96 k-points, spin-polarised): 88 s on 16 vCPUs (AMD EPYC)."]}}